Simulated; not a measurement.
{"formula": "TiNbGe2Sb2", "space_group": "P4mm", "property": "optical response and colour of a metal", "method": {"name": "r²SCAN", "program": "dft", "known_error": "In our tests on 21 metals, its reflectance near 633 nm missed the measured one by 4 percentage points in the median, but by 19 to 28 in copper, TiN and AuAl₂, and in an earlier test by 38 in VN."}, "notes": ["The spectrum is that of independent particles, without local fields or spin–orbit coupling. The free electrons' damping isn't calculated, but taken as 0.1 eV. The transitions between bands are smeared by 0.1 eV, and their lifetimes, which would smooth peaks and dips, are left out.", "A reflectance is a flat surface's at normal incidence, and the colour is that of its mirror reflection in daylight. They and ε are means over polarisations. The film is free-standing and has that mean ε, and the sunlight is AM1.5G. The sphere is far smaller than the wavelength, and a value for a range is a mean over photon energy.", "The lowest plasmon is taken as the first energy at which ε₁ rises through zero with an ε₂ under 2, or under 5 if that zero is sharp. The strongest peak of energy loss can lie far higher. Over 8 eV ε₁ often grazes zero, so the plasmon can be many eV wide, and another zero could have counted. Its energy hasn't been tested against measurement."], "values": {"unscreened_plasma_energy_of_free_electrons_eV": 2.92, "least_unscreened_plasma_energy_over_polarisations_eV": 1.52, "polarisation_of_plasmon_and_onset": "across c", "lowest_plasmon_eV": 18.31, "interband_onset_eV": null, "reflectance_percent": {"450 nm": 54, "550 nm": 53, "633 nm": 51, "650 nm": 50}, "permittivity_at_633_nm": {"ε1": 23, "ε2": 21}, "interband_ε2": {"0.5 eV": 20, "0.75 eV": 20, "1 eV": 18, "1.25 eV": 12, "1.5 eV": 14, "2 eV": 21, "3 eV": 26, "5 eV": 15}, "colour_CIELAB": {"L*": 78, "a*": -2, "b*": -2, "C*": 3}, "sunlight_absorbed_by_an_opaque_piece_percent": 49, "daylight_through_a_10_nm_film_percent": 15, "width_of_hyperbolic_range_eV": 0.05, "absorption_of_a_small_sphere_in_water_um2_per_um3": {"400 to 700 nm": 6.6, "700 to 1350 nm": 3.2}, "mean_interband_ε2_from_800_to_2500_nm": 17}, "structure": {"cell": {"a": 3.712, "c": 8.252}, "sites": [["Ti", "1a", 0, 0, 0], ["Nb", "1b", 0.5, 0.5, 0.4923], ["Ge", "2c", 0.5, 0, 0.2441], ["Sb", "1a", 0, 0, 0.6364], ["Sb", "1b", 0.5, 0.5, 0.8649]], "relaxed_in": "r²SCAN", "starting_structure": "a calculated one from the Open Quantum Materials Database"}, "ground_state": {"method": "r²SCAN", "program": "dft", "energy_above_hull_meV_per_atom": 0, "magnetic_order": "none"}, "notes_on_the_results": {"notes": ["The free electrons' plasma energy is 2.92 eV (3.4 across c and 1.5 along c). The plasmon is given for light polarised across c, where the crystal conducts best. That polarisation's ε₁ first rises through zero at 0.64 eV, but with an ε₂ of 22 that is too damped to count as a plasmon. The lowest zero that is sharp, or has little loss, is the plasmon at 18.31 eV.", "Up to 8 eV, the mean ε₂ of the transitions between bands has a local peak of 30 at 2.5 eV. For light polarised across c, the ε₂ of the transitions between bands is already over 1 at 0.3 eV, the lowest energy that is looked at, so no onset is given. A clear window, in which it stays under 1 just above the plasmon, is looked for only where the plasmon lies under 5 eV.", "At 633 nm, depending on the polarisation, it reflects 50% across c and 53% along c, a contrast of 4 points by the unrounded values.", "Between 0.5 and 5 eV, a small sphere of it in water absorbs with its most prominent peak at 1.15 eV, where its cross-section for each volume is 3.8 μm² per μm³ and ε is 9.8 + 15i for the polarisation that absorbs most. By 5 eV that cross-section has risen further, to 32. The sphere's plasmon needs ε₁ near −3.5 and a small ε₂.", "From 0.37 eV to 0.42 eV the crystal is hyperbolic: ε₁ is negative for one polarisation and positive for another, and in both larger in size than ε₂. The loss matters least at 0.40 eV, where ε is −45 + 43i across c and 27 + 26i along c. Its lower end is set by the positive ε₁, and just beyond it ε is 26 + 27i along c. Its upper end is set by the negative ε₁, and just beyond it ε is −37 + 37i across c."]}, "run_times": {"this_property": ["r²SCAN single point with independent-particle optics (6 atoms, 512 k-points, 44 empty bands): 7.4 min on 4 vCPUs (AMD EPYC)."]}}